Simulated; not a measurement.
{"formula": "HoSF", "space_group": "P4/nmm", "property": "Seebeck coefficient against doping and temperature", "of": {"carriers": "holes"}, "method": {"name": "Boltzmann equation at a constant relaxation time, on r²SCAN's bands with spin–orbit coupling", "program": "VASP 6.6.1 and BoltzTraP2 26.3.1", "known_error": "In our only tests with gaps over 1 eV in r²SCAN, on three oxides and TiCoSb, whose gaps reach 2.2 eV, it fell short of all 14 measured coefficients, typically by a third."}, "notes": ["The bands are VASP's, with its own PAW files, since our DFT code can't give spin–orbit coupling with the PAW files that we made to hold 4f in the core. So their gap without the coupling can differ from the ground state's.", "BoltzTraP2 interpolated the bands from 112 k-points that symmetry leaves distinct, and misses further points near the edges by about 2 meV.", "Each mass is that of one parabolic band with as many holes and the same conductivity or Seebeck coefficient.", "While one sign of carrier conducts, the coefficient depends on how the relaxation time changes with energy, and not on its length. The second set of values has scattering in proportion to the density of states, which in doped crystals missed measurements by more, nearly always falling short, and sometimes had the wrong sign.", "Doping only moves the Fermi level in the static crystal's bands, which is crude at 10²¹ per cm³. Phonon drag and polarons are left out, and whether the crystal can be so doped or so heated isn't calculated.", "The remaining notes are on the crystal's structure and ground state.", "Ho is calculated as trivalent, with its 4f electrons held in the core, so their moment and levels are left out. Its PAW file is pslibrary's, regenerated with an added f projector that was set by agreement with VASP.", "The gap in r²SCAN is typically 20 to 30% too narrow, by our tests."], "caution": "Some of these results are doubtful; see the notes after them.", "values": {"net_doping_per_cm3": [1e+18, 1e+19, 1e+20, 1e+21], "seebeck_coefficient_microvolt_per_K": {"300 K": [495, 301, 135, 49], "600 K": [613, 416, 231, 105], "900 K": [697, 499, 308, 156]}, "seebeck_coefficient_with_scattering_by_density_of_states_microvolt_per_K": {"300 K": [421, 229, 77, -26], "600 K": [526, 329, 144, 6], "900 K": [594, 397, 205, 49]}, "seebeck_coefficient_by_axis_microvolt_per_K": {"a": {"300 K": [496, 302, 135, 43], "600 K": [610, 413, 227, 100], "900 K": [692, 495, 303, 153]}, "c": {"300 K": [483, 290, 146, 133], "600 K": [698, 502, 327, 168], "900 K": [774, 576, 381, 186]}}, "conductivity_over_relaxation_time_1e18_per_ohm_m_s": {"300 K": [0.045, 0.44, 4.0, 24], "600 K": [0.035, 0.35, 3.2, 22], "900 K": [0.026, 0.26, 2.5, 19]}, "conductivity_over_relaxation_time_by_axis_1e18_per_ohm_m_s": {"a": {"300 K": [0.066, 0.65, 5.8, 33], "600 K": [0.05, 0.5, 4.7, 30], "900 K": [0.038, 0.37, 3.6, 27]}, "c": {"300 K": [0.0035, 0.034, 0.27, 5.1], "600 K": [0.0035, 0.035, 0.36, 5.1], "900 K": [0.004, 0.04, 0.41, 4.6]}}, "undoped_seebeck_coefficient_microvolt_per_K": {"900 K": -442}, "undoped_seebeck_coefficient_with_scattering_by_density_of_states_microvolt_per_K": {"900 K": -877}, "undoped_seebeck_coefficient_by_axis_microvolt_per_K": {"a": {"900 K": -399}, "c": {"900 K": -774}}, "undoped_conductivity_over_relaxation_time_1e18_per_ohm_m_s": {"900 K": 0.0002}, "undoped_conductivity_over_relaxation_time_by_axis_1e18_per_ohm_m_s": {"a": {"900 K": 0.00027}, "c": {"900 K": 7e-05}}, "undoped_carriers_of_each_sign_per_cm3": {"900 K": 2100000000000000.0}, "fermi_level_below_the_valence_band_top_eV": {"300 K": [-0.08, -0.02, 0.06, 0.23], "600 K": [-0.23, -0.11, 0.02, 0.2], "900 K": [-0.42, -0.24, -0.06, 0.16]}, "conductivity_mass_in_electron_masses": {"300 K": [0.63, 0.64, 0.71, 1.2], "600 K": [0.81, 0.82, 0.87, 1.3], "900 K": [1.1, 1.1, 1.1, 1.5]}, "seebeck_mass_in_electron_masses": {"300 K": [1.0, 1.0, 1.1, 1.7], "600 K": [1.3, 1.3, 1.3, 1.9], "900 K": [1.6, 1.6, 1.7, 2.1]}, "highest_power_factor_over_relaxation_time_1e10_W_per_m_K2_s": {"300 K": 7.3, "600 K": 24, "900 K": 47}, "doping_at_that_power_factor_per_cm3": {"300 K": 1e+20, "600 K": 1e+21, "900 K": 1e+21}, "seebeck_coefficient_at_that_power_factor_microvolt_per_K": {"300 K": 122, "600 K": 105, "900 K": 156}, "gap_of_these_bands_eV": 1.66}, "structure": {"origin_choice": 2, "cell": {"a": 3.743, "c": 6.776}, "sites": [["Ho", "2c", 0.25, 0.25, 0.226], ["S", "2c", 0.25, 0.25, 0.6453], ["F", "2a", 0.75, 0.25, 0]], "relaxed_in": "r²SCAN", "starting_structure": "a measured one from the Crystallography Open Database"}, "ground_state": {"method": "r²SCAN", "program": "our DFT code", "energy_above_hull_meV_per_atom": 0, "magnetic_order_without_4f_moments": "none"}, "notes_on_the_results": {"notes": ["The bands have a gap of 1.66 eV, against a gap of 1.75 eV without spin–orbit coupling. The 4f electrons of Ho are held in the core. That leaves out their moments, which would scatter the carriers, and their levels, which may lie in the gap and trap them.", "Within 0.3 eV of their top, the valence bands have maxima at Γ (one valley) and at Γ (one valley, 0.11 eV lower).", "The undoped values hang on the gap, and the coefficient above all on the assumption that electrons and holes have the same relaxation time. At 900 K they hold only for a perfect crystal, since a real one's defects can outnumber so few carriers. At 900 K the coefficient can be tens of μV/K off, since the sums count no state over 18 kT from the Fermi level. At 300 and 600 K the gap is too wide for the sums to give them.", "The values without an axis are for grains of all orientations side by side. It can conduct under 5% as well along c as it does at best, so the coefficient there is of little use.", "The highest power factor is sought among the dopings of 10¹⁷ to 10²¹ per cm³ that give the coefficient the carriers' own sign, and leave the Fermi level within 0.5 eV of the gap. At 600 and 900 K it is still rising at one of those limits.", "The remaining notes are on the crystal's structure and ground state.", "Learned potentials relaxed some other structures of this formula and put them higher, and DFT didn't calculate them, so one may still be lower."]}, "run_times": {"this_property": ["VASP, r²SCAN single point, 2 runs (6 atoms): 14 s (75 k-points, light settings) and 40 s (192 k-points) on 4 vCPUs (AMD EPYC).", "VASP, r²SCAN single point with band energies (6 atoms, 100 k-points, bands at 68 k-points): 58 s on 4 vCPUs (AMD EPYC).", "VASP, r²SCAN+SOC single point with band energies, 3 runs (6 atoms, 100 k-points): from 5.1 min (bands at 38 k-points) to 11 min (bands at 50 k-points) on 4 vCPUs (AMD EPYC), summing to 22 min.", "BoltzTraP2, band interpolation and Boltzmann transport (6 atoms, 10 bands, 112 irreducible k-points): 6 s on 4 vCPUs (AMD EPYC).", "BoltzTraP2, band interpolation and search for valleys (6 atoms, 10 bands, 112 irreducible k-points): 4 s on 4 vCPUs (AMD EPYC).", "Together these used 97 vCPU-minutes."]}}